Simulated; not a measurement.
{"formula": "RbF", "space_group": "Fm-3m", "property": "the elastic constants, and the bulk, shear and Young's moduli", "method": {"name": "small strains, starting from the crystal as relaxed in MS2", "program": "VASP 6.6.1", "run_in": "MS2", "as_run": ["VASP strained the relaxed crystal, in MS2."], "in_general": "The cell is strained slightly along each independent direction, its atoms are relaxed, and the elastic constants are read from the stresses, in the ground state's own method and magnetic order. The moduli are Hill's means for a dense polycrystal at 0 K. They say how a perfect crystal gives at first, and nothing of when it yields or breaks. Our DFT code, VASP or ABINIT gives the forces and stresses, and our own scripts fit the constants to them. Outside our DFT code they also relax the atoms, and they correct VASP's stress for its cutoff."}, "notes": ["VASP strained the relaxed crystal, in MS2."], "values": {"bulk_modulus_in_GPa": 29, "shear_modulus_in_GPa": 15, "Young's_modulus_in_GPa": 37}, "structure": {"cell": {"a": 5.627}, "sites": [["Rb", "4a", 0, 0, 0], ["F", "4b", 0.5, 0.5, 0.5]], "relaxed_in": "MS2", "starting_structure": "a measured one from the Crystallography Open Database"}, "notes_on_the_results": {"notes": ["Elastic constants in GPa (atoms relaxed under strains of about 1%): C₁₁ = 60.2, C₁₂ = 13.2, C₄₄ = 10.5.", "A polycrystal, by Hill's mean: bulk modulus 28.9 GPa, shear modulus 14.6 GPa, Young's modulus 37.4 GPa, Poisson's ratio 0.28."]}, "run_times": {"this_calculation": ["The learned potential PET-OMat, finite-difference Hessian to precondition DFT's relaxation, 2 runs (2 atoms): 1 s each on 4 vCPUs (AMD EPYC).", "VASP, MS2 relaxation in a fixed cell for the elastic constants, 2 runs (2 atoms, 432 k-points, 1 step): 24 to 26 s each on 4 vCPUs (Intel Xeon).", "Together these used 3.5 vCPU-minutes."]}}